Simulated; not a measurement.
{"formula": "KReO4", "space_group": "I4_1/a", "property": "infrared spectrum", "method": {"name": "r²SCAN, from the harmonic vibrations at Γ and the Born charges", "program": "dft", "known_error": "In our tests of r²SCAN on 200 measured infrared and Raman lines of 41 crystals, half of the frequencies were within 1.6% and nine in ten within 7%, soft ones worst, but no intensity was compared with a measurement."}, "notes": ["By symmetry, the optical modes are 3Ag + 5Bg + 5Eg, seen in Raman spectra alone; 4Au + 4Eu, seen in infrared spectra alone; and 3Bu, seen in neither.", "Only a few kinds of bond are examined in naming a mode's motion, so it may also stretch others.", "The lines are at their harmonic, transverse frequencies. Stability away from Γ wasn't calculated. Intensities are areas, averaged over directions and for a mole of the formula as it's written. A relative one has the largest as 100, and is null where symmetry forbids the line. Brackets give the direction of the field that is absorbed. Only the main shares of the kinetic energy are given.", "The values leave out spin–orbit coupling.", "The remaining notes are on the crystal's structure and ground state.", "The gap in r²SCAN is typically 20 to 30% too narrow, by our tests."], "values": {"infrared_active_lines": 8, "strongest_line_cm-1": 923, "its_intensity_km_per_mol": 949, "total_intensity_km_per_mol": 1838, "highest_polar_longitudinal_frequency_cm-1": 972, "lines": [{"frequency_cm-1": 56, "symmetry": "Bg", "relative_intensity": null, "raman_active": true, "kinetic_energy": "Re 75%, O 19%", "motion": "shifts ReO₄ groups"}, {"frequency_cm-1": 73, "symmetry": "Eg", "relative_intensity": null, "raman_active": true, "kinetic_energy": "Re 75%, O 23%", "motion": "shifts ReO₄ groups"}, {"frequency_cm-1": 92, "symmetry": "Eu (⊥ c)", "relative_intensity": 3, "raman_active": false, "kinetic_energy": "O 91%", "motion": "turns ReO₄ groups"}, {"frequency_cm-1": 112, "symmetry": "Eg", "relative_intensity": null, "raman_active": true, "kinetic_energy": "K 84%"}, {"frequency_cm-1": 125, "symmetry": "Eu (⊥ c)", "relative_intensity": 10, "raman_active": false, "kinetic_energy": "K 78%"}, {"frequency_cm-1": 130, "symmetry": "Au (∥ c)", "relative_intensity": 4, "raman_active": false, "kinetic_energy": "K 86%"}, {"frequency_cm-1": 135, "symmetry": "Ag", "relative_intensity": null, "raman_active": true, "kinetic_energy": "O 100%", "motion": "turns ReO₄ groups"}, {"frequency_cm-1": 145, "symmetry": "Bg", "relative_intensity": null, "raman_active": true, "kinetic_energy": "K 94%"}, {"frequency_cm-1": 160, "symmetry": "Eg", "relative_intensity": null, "raman_active": true, "kinetic_energy": "O 85%", "motion": "turns ReO₄ groups"}, {"frequency_cm-1": 162, "symmetry": "Bu", "relative_intensity": null, "raman_active": false, "kinetic_energy": "O 100%", "motion": "turns ReO₄ groups"}, {"frequency_cm-1": 300, "symmetry": "Au (∥ c)", "relative_intensity": 7, "raman_active": false, "kinetic_energy": "O 88%", "motion": "bends ReO₄ groups"}, {"frequency_cm-1": 316, "symmetry": "Eu (⊥ c)", "relative_intensity": 9, "raman_active": false, "kinetic_energy": "O 87%", "motion": "bends ReO₄ groups"}, {"frequency_cm-1": 332, "symmetry": "Bg", "relative_intensity": null, "raman_active": true, "kinetic_energy": "O 95%", "motion": "bends ReO₄ groups"}, {"frequency_cm-1": 343, "symmetry": "Ag", "relative_intensity": null, "raman_active": true, "kinetic_energy": "O 100%", "motion": "bends ReO₄ groups"}, {"frequency_cm-1": 358, "symmetry": "Eg", "relative_intensity": null, "raman_active": true, "kinetic_energy": "O 91%", "motion": "bends ReO₄ groups"}, {"frequency_cm-1": 361, "symmetry": "Bg", "relative_intensity": null, "raman_active": true, "kinetic_energy": "O 97%", "motion": "bends ReO₄ groups"}, {"frequency_cm-1": 364, "symmetry": "Bu", "relative_intensity": null, "raman_active": false, "kinetic_energy": "O 100%", "motion": "bends ReO₄ groups"}, {"frequency_cm-1": 371, "symmetry": "Au (∥ c)", "relative_intensity": 0, "raman_active": false, "kinetic_energy": "O 98%", "motion": "bends ReO₄ groups"}, {"frequency_cm-1": 912, "symmetry": "Au (∥ c)", "relative_intensity": 60, "raman_active": false, "kinetic_energy": "O 89%", "motion": "stretches Re–O antisymmetrically"}, {"frequency_cm-1": 912, "symmetry": "Eg", "relative_intensity": null, "raman_active": true, "kinetic_energy": "O 88%", "motion": "stretches Re–O antisymmetrically"}, {"frequency_cm-1": 923, "symmetry": "Eu (⊥ c)", "relative_intensity": 100, "raman_active": false, "kinetic_energy": "O 88%", "motion": "stretches Re–O antisymmetrically"}, {"frequency_cm-1": 939, "symmetry": "Bg", "relative_intensity": null, "raman_active": true, "kinetic_energy": "O 88%", "motion": "stretches Re–O antisymmetrically"}, {"frequency_cm-1": 996, "symmetry": "Ag", "relative_intensity": null, "raman_active": true, "kinetic_energy": "O 100%", "motion": "stretches Re–O symmetrically"}, {"frequency_cm-1": 998, "symmetry": "Bu", "relative_intensity": null, "raman_active": false, "kinetic_energy": "O 100%", "motion": "stretches Re–O symmetrically"}]}, "structure": {"origin_choice": 2, "cell": {"a": 5.697, "c": 12.506}, "sites": [["K", "4a", 0, 0.25, 0.125], ["Re", "4b", 0, 0.25, 0.625], ["O", "16f", 0.1243, 0.0334, 0.7038]], "relaxed_in": "r²SCAN", "starting_structure": "a measured one from the Crystallography Open Database"}, "ground_state": {"method": "r²SCAN", "program": "dft", "energy_above_hull_meV_per_atom": 0, "magnetic_order": "none"}, "notes_on_the_results": {"notes": ["The Born charges, as means over directions and each element's atoms, are 1.35 for K, 3.43 for Re and −1.20 for O. A line's dipole needn't follow from the mean Born charges, since their principal values run from −2.33 to −0.59 for O.", "The remaining notes are on the crystal's structure and ground state.", "The crystal's relaxation began in space group I4_1 with 12 atoms in the primitive cell, and ended within 0.03 Å of the higher symmetry of space group I4_1/a.", "An estimate puts this formula's other structure higher. It rests on a stored DFT result in the DFT code's r²SCAN+rVV10, shifted by a fit to the scale of the DFT code's r²SCAN. Only the shift depends on a structure that a learned potential relaxed."]}, "run_times": {"this_property": ["r²SCAN DFPT Γ-point phonons, permittivity and Born charges with their ground state (12 atoms, 4×4×4 k-mesh, further k-points of its own for the field's response): 20 s on 16 vCPUs (AMD EPYC)."]}}